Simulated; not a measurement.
{"formula": "KHS4", "space_group": "P-1", "property": "electric field gradients and quadrupole couplings", "method": {"name": "r²SCAN+rVV10", "program": "dft", "known_error": "In our tests on 74 crystals, 83 quadrupole couplings of various elements lay typically 10% from the measured ones, and within 25% four times in five, though small ones can be far off."}, "notes": ["The gradients are for atoms at rest. Vzz is the tensor's principal value of largest size. A coupling is the size of eQVzz/h, for the isotope's tabulated quadrupole moment Q (Stone, IAEA, INDC(NDS)-0833, 2021). A site's number counts its element's sites in the structure's order.", "Our tests had no ²H.", "The remaining notes are on the crystal's structure and ground state.", "The gap in r²SCAN+rVV10 is typically 20 to 30% too narrow, by our tests."], "caution": "Some of these results are doubtful; see the notes after them.", "structure": {"cell": {"a": 5.861, "b": 6.268, "c": 8.837, "alpha": 76.08, "beta": 83.92, "gamma": 73.67}, "sites": [["K", "2i", 0.0418, 0.1757, 0.1704], ["H", "2i", 0.2283, 0.1608, 0.5775], ["S", "2i", 0.0492, 0.3152, 0.7881], ["S", "2i", 0.3088, 0.602, 0.2516], ["S", "2i", 0.3254, 0.9875, 0.5007], ["S", "2i", 0.4865, 0.3879, 0.115]], "relaxed_in": "r²SCAN+rVV10", "starting_structure": "a calculated one from the Alexandria database"}, "values": {"sites": {"K": {"Vzz_1e21_V_per_m2": -1.07, "asymmetry": 0.42, "Vzz_axis": "towards a neighbouring S", "isotope": "39K", "quadrupole_coupling_size_MHz": 1.56, "highest_NQR_line_MHz": 0.8}, "H": {"Vzz_1e21_V_per_m2": 1.6, "asymmetry": 0.24, "isotope": "2H", "quadrupole_coupling_size_MHz": 0.111, "highest_NQR_line_MHz": 0.09}, "S1": {"Vzz_1e21_V_per_m2": 27.5, "asymmetry": 0.2, "isotope": "33S", "quadrupole_coupling_size_MHz": 46.1, "highest_NQR_line_MHz": 23.2}, "S2": {"Vzz_1e21_V_per_m2": -25.1, "asymmetry": 0.65, "isotope": "33S", "quadrupole_coupling_size_MHz": 42.2, "highest_NQR_line_MHz": 22.5}, "S3": {"Vzz_1e21_V_per_m2": -27.4, "asymmetry": 0.85, "isotope": "33S", "quadrupole_coupling_size_MHz": 45.9, "highest_NQR_line_MHz": 25.6}, "S4": {"Vzz_1e21_V_per_m2": -27.2, "asymmetry": 0.52, "isotope": "33S", "quadrupole_coupling_size_MHz": 45.7, "highest_NQR_line_MHz": 23.8}}}, "ground_state": {"method": "r²SCAN+rVV10", "program": "dft", "energy_above_hull_meV_per_atom": 82, "magnetic_order": "none"}, "notes_on_the_results": {"notes": ["Where the asymmetry is near 1, Vzz's sign and axis say little."]}, "run_times": {"this_property": ["r²SCAN+rVV10 single point with electric field gradients (12 atoms, 140 k-points): 12 s on 16 vCPUs (Intel Xeon)."]}}